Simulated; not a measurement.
{"formula": "LiScHfO4", "space_group": "Imma", "property": "effective masses", "method": {"name": "r²SCAN without spin–orbit coupling or phonons, as the bare bands' conductivity masses, averaged over each edge's carriers at 300 K", "program": "The DFT code and BoltzTraP2 26.3.1", "known_error": "We have no test on bands as narrow as its holes', whose masses depend strongly on the functional, and whose real carriers often hop as small polarons, while in our tests the electrons' masses of 12 semiconductors were 8% off HSE06's."}, "notes": ["A carrier's mass is the harmonic mean over directions.", "The distance to the next band is the least at one k-point, among the states within 0.1 eV of the edge.", "The remaining notes are on the crystal's structure and ground state.", "The gap in r²SCAN is typically 20 to 30% too narrow, by our tests."], "values": {"electron_mass_mₑ": 0.86, "electron_masses_by_direction_mₑ": {"along b": 0.83, "along a": 0.86, "along c": 0.88}, "electron_density_of_states_mass_mₑ": 1.3, "effective_density_of_conduction_states_at_300_K_per_cm3": 3.6e+19, "conduction_bottom_at": "Γ", "distance_to_the_next_conduction_band_eV": 0.0, "hole_mass_mₑ": 3.4, "hole_masses_by_direction_mₑ": {"along a": 2.1, "along c": 4.1, "along b": 5.9}, "hole_density_of_states_mass_mₑ": 11, "effective_density_of_valence_states_at_300_K_per_cm3": 8.8e+20, "valence_top_at": "Γ", "distance_to_the_next_valence_band_eV": 0.0}, "structure": {"cell": {"a": 6.221, "b": 6.31, "c": 8.879}, "sites": [["Li", "4e", 0, 0.25, 0.6313], ["Sc", "4c", 0.25, 0.25, 0.25], ["Hf", "4a", 0, 0, 0], ["O", "8h", 0, 0.0256, 0.2329], ["O", "8i", 0.2225, 0.25, 0.0097]], "relaxed_in": "r²SCAN", "starting_structure": "a calculated one from the Alexandria database"}, "ground_state": {"method": "r²SCAN", "program": "dft", "energy_above_hull_meV_per_atom": 80, "magnetic_order": "none"}, "notes_on_the_results": {"notes": ["Two bands meet at the conduction bottom, to within 5 meV."]}, "run_times": {"this_property": ["r²SCAN single point with band energies, 2 runs (14 atoms, 4×4×4 k-mesh): 16 s (bands at 58 k-points) and 26 s (bands at 34 k-points) on 4 vCPUs (Intel Xeon).", "r²SCAN single point with band energies, 4 runs (14 atoms, 4×4×4 k-mesh): from 8 s (bands at 275 k-points) to 22 s (bands at 320 k-points) on 16 vCPUs (Intel Xeon), summing to 55 s.", "BoltzTraP2, band interpolation and Boltzmann transport (14 atoms, 7 bands, 599 irreducible k-points): 23 s on 4 vCPUs (AMD EPYC).", "Together these used 19 vCPU-minutes."]}}